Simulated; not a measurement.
{"material": "amorphous Ga₂Si₂O₇ on monolayer WSe₂", "family": "amorphous insulators on monolayer channels", "design": {"channel": "WSe2", "host": "Ga", "guest": "Si", "share": 0.5, "nitrogen": 0}, "what": "one cell of amorphous Ga₂Si₂O₇", "formula": "Ga22O77Si22", "method": "Quenched from the melt with the learned potential PET-MAD, which also gave the vibrations, and relaxed with its cell in r²SCAN (our DFT code). The gap with vibrations is from one snapshot, so its difference from the gap at rest is noisy. A gap is at Γ. It passes over one filled level for every 20 anions, and up to as many empty ones that are spread over fewer than ten atoms. The optical permittivity is from r²SCAN in VASP.", "check_against_measurements": {"summary": "This method failed its check, against 20 barriers for holes by photoemission on MoS₂ and WS₂ of one or more layers. A change of insulator was 1.31 eV off (root mean square), where 0.5 was allowed and predicting no change gives 1.28. The values were 1.0 eV off, and the worst, one each of TiO₂ and ZnO, 2.5 eV. Three changes of channel on silica were 0.95 eV off, against 0.57. Six conduction edges by internal photoemission were from 0.4 eV too low to 1.4 eV too high. These figures are from before hydrogen was tethered to the anions in the melt. The channel's gap, which the barrier for electrons subtracts, is unchecked, as are the density, the permittivity and the bonds.", "properties": {}}, "caveats": ["By our own rule, a cell is partly crystallised if its cations' strongest Bragg peak is over half a perfect crystal's. Glassy ones have 0.15 to 0.4 of it, and some lie between.", "The hybrid's gaps of these glasses can miss those of real films by about 2 eV either way. Silica's is 9.9 eV against a measured 8.9 (Afanas'ev and Stesmans, 2000)."], "quench_ps": 14.4, "partly_crystallised": false, "density_g_cm3": 3.261, "optical_permittivity_zz": 2.529, "gap_ev": {"r2scan": 3.544, "hse06": 4.736, "dielectric_dependent_pbe0": 7.005, "dielectric_dependent_pbe0_with_vibrations": 6.545}, "cations": {"Ga": {"anions_around": 4.136, "median_bond_angstrom": 1.873}, "Si": {"anions_around": 4.0, "median_bond_angstrom": 1.618}}, "largest_force_left_ev_angstrom": 0.053, "structure_from_learned_potential": {"lattice_angstrom": [[12.028, 0.0, 0.0], [0.0, 12.028, 0.0], [0.0, 0.0, 12.028]], "sites_fractional": [["O", 0.1867, 0.2767, 0.3226], ["O", 0.3012, 0.8842, 0.8908], ["O", 0.4412, 0.3413, 0.1404], ["O", 0.561, 0.5275, 0.6743], ["Ga", 0.4075, 0.2079, 0.0943], ["O", 0.1515, 0.5607, 0.9568], ["Ga", 0.3316, 0.2973, 0.8588], ["O", 0.0322, 0.1766, 0.8068], ["Ga", 0.6825, 0.4365, 0.7469], ["O", 0.2676, 0.146, 0.1468], ["O", 0.4048, 0.1906, 0.9411], ["O", 0.9657, 0.5627, 0.8408], ["Si", 0.9702, 0.8183, 0.9367], ["O", 0.1914, 0.0706, 0.9075], ["Ga", 0.6835, 0.2918, 0.3098], ["O", 0.844, 0.7437, 0.4089], ["Ga", 0.375, 0.6792, 0.4431], ["Ga", 0.6829, 0.1118, 0.1149], ["Ga", 0.614, 0.8252, 0.046], ["Ga", 0.9293, 0.8547, 0.4618], ["Si", 0.8265, 0.0081, 0.9765], ["O", 0.9691, 0.0182, 0.4474], ["Si", 0.9128, 0.13, 0.7716], ["Si", 0.931, 0.3979, 0.3811], ["O", 0.0237, 0.3329, 0.4539], ["Ga", 0.8837, 0.2195, 0.1789], ["Si", 0.4683, 0.8731, 0.2658], ["O", 0.8739, 0.4921, 0.4541], ["Ga", 0.2905, 0.223, 0.6028], ["O", 0.0113, 0.3021, 0.1306], ["O", 0.6226, 0.1575, 0.3465], ["Si", 0.4491, 0.8268, 0.615], ["O", 0.9641, 0.5036, 0.0576], ["O", 0.995, 0.708, 0.0065], ["O", 0.6263, 0.704, 0.9623], ["O", 0.0021, 0.1265, 0.2229], ["Si", 0.153, 0.1188, 0.7884], ["Ga", 0.1795, 0.7561, 0.5743], ["O", 0.4283, 0.1796, 0.5858], ["O", 0.7044, 0.5992, 0.5307], ["O", 0.5111, 0.9193, 0.9453], ["O", 0.4463, 0.8123, 0.7493], ["Si", 0.029, 0.4369, 0.1526], ["Si", 0.1967, 0.9421, 0.95], ["O", 0.6399, 0.6123, 0.309], ["O", 0.4653, 0.5576, 0.4451], ["O", 0.8178, 0.2232, 0.7776], ["O", 0.1601, 0.1665, 0.5215], ["O", 0.3454, 0.5237, 0.0534], ["O", 0.7459, 0.7821, 0.1727], ["O", 0.4451, 0.0296, 0.7882], ["Ga", 0.784, 0.0132, 0.5938], ["Si", 0.4243, 0.9031, 0.8431], ["O", 0.6852, 0.7138, 0.713], ["O", 0.8473, 0.873, 0.6033], ["O", 0.6666, 0.0933, 0.6725], ["O", 0.5077, 0.9392, 0.5768], ["O", 0.1486, 0.0252, 0.6933], ["O", 0.4733, 0.5784, 0.8583], ["O", 0.7313, 0.2518, 0.1654], ["Si", 0.6643, 0.0307, 0.3486], ["Si", 0.5885, 0.5791, 0.9353], ["O", 0.3838, 0.9732, 0.2236], ["O", 0.619, 0.3002, 0.7409], ["Si", 0.5447, 0.5241, 0.3417], ["O", 0.5598, 0.507, 0.0467], ["Ga", 0.0355, 0.5899, 0.7096], ["O", 0.7402, 0.0023, 0.4529], ["O", 0.2457, 0.3537, 0.5222], ["O", 0.2431, 0.2166, 0.7527], ["O", 0.6513, 0.1363, 0.8887], ["O", 0.4032, 0.7865, 0.3423], ["O", 0.344, 0.5661, 0.6673], ["O", 0.7066, 0.9606, 0.0199], ["O", 0.6033, 0.4038, 0.3588], ["O", 0.8886, 0.8013, 0.8351], ["Ga", 0.83, 0.7569, 0.7042], ["Si", 0.6864, 0.1922, 0.7721], ["Ga", 0.0334, 0.0051, 0.3097], ["Si", 0.0174, 0.5825, 0.96], ["O", 0.5328, 0.1106, 0.0891], ["O", 0.1619, 0.4488, 0.142], ["O", 0.5176, 0.816, 0.1576], ["Ga", 0.7428, 0.7118, 0.3082], ["Si", 0.8212, 0.5409, 0.5667], ["O", 0.9079, 0.9084, 0.0288], ["Ga", 0.5047, 0.0697, 0.6465], ["O", 0.2376, 0.3541, 0.9606], ["O", 0.0994, 0.4759, 0.6392], ["Ga", 0.8404, 0.8956, 0.1841], ["O", 0.7983, 0.4432, 0.6535], ["O", 0.8682, 0.0284, 0.8515], ["O", 0.9855, 0.4634, 0.2758], ["Ga", 0.068, 0.0236, 0.5652], ["Si", 0.2624, 0.0103, 0.1894], ["O", 0.2105, 0.9435, 0.084], ["Ga", 0.2318, 0.5086, 0.5813], ["O", 0.4567, 0.5277, 0.2393], ["O", 0.4063, 0.3857, 0.7664], ["Si", 0.4523, 0.4736, 0.1188], ["O", 0.0813, 0.8631, 0.5166], ["O", 0.5225, 0.7234, 0.567], ["O", 0.9007, 0.6367, 0.6276], ["O", 0.5677, 0.939, 0.3331], ["Si", 0.4375, 0.5143, 0.7455], ["O", 0.9172, 0.0816, 0.6453], ["O", 0.7471, 0.021, 0.2335], ["O", 0.2296, 0.6315, 0.4816], ["Ga", 0.1308, 0.214, 0.2004], ["O", 0.0848, 0.8821, 0.9106], ["Si", 0.1483, 0.2848, 0.4494], ["Ga", 0.5178, 0.0804, 0.9309], ["O", 0.3286, 0.8042, 0.5595], ["O", 0.1816, 0.0124, 0.2944], ["O", 0.959, 0.8815, 0.2718], ["Si", 0.2272, 0.472, 0.0237], ["O", 0.8379, 0.1187, 0.052], ["O", 0.6864, 0.5106, 0.8743], ["O", 0.8454, 0.3044, 0.3296], ["O", 0.1192, 0.7138, 0.7022], ["Si", 0.6171, 0.6447, 0.6215]]}, "structure_after_r2scan": {"lattice_angstrom": [[11.695, -0.262, 0.181], [-0.262, 11.886, -0.165], [0.181, -0.165, 12.408]], "sites_fractional": [["O", 0.1947, 0.2765, 0.3372], ["O", 0.285, 0.8762, 0.8751], ["O", 0.4303, 0.3711, 0.1327], ["O", 0.5679, 0.5284, 0.6644], ["Ga", 0.4036, 0.2326, 0.0891], ["O", 0.1503, 0.5857, 0.9835], ["Ga", 0.3282, 0.3144, 0.8603], ["O", 0.0294, 0.1592, 0.8161], ["Ga", 0.6906, 0.4453, 0.7401], ["O", 0.2762, 0.1562, 0.1502], ["O", 0.4019, 0.2125, 0.9393], ["O", 0.9753, 0.5438, 0.8556], ["Si", 0.9549, 0.8063, 0.9442], ["O", 0.1945, 0.0675, 0.9077], ["Ga", 0.6814, 0.2847, 0.3109], ["O", 0.8858, 0.7414, 0.3901], ["Ga", 0.3682, 0.67, 0.4305], ["Ga", 0.6532, 0.1028, 0.1471], ["Ga", 0.5794, 0.8499, 0.0219], ["Ga", 0.9417, 0.8367, 0.4871], ["Si", 0.8148, 0.0061, 0.9741], ["O", 0.9747, 0.9921, 0.4496], ["Si", 0.9079, 0.117, 0.7727], ["Si", 0.9247, 0.3904, 0.3947], ["O", 0.0185, 0.3236, 0.4603], ["Ga", 0.8968, 0.1972, 0.1526], ["Si", 0.4556, 0.8688, 0.2656], ["O", 0.9081, 0.5084, 0.4603], ["Ga", 0.2896, 0.23, 0.6128], ["O", 0.0366, 0.2837, 0.1264], ["O", 0.6108, 0.1356, 0.3081], ["Si", 0.4598, 0.8254, 0.6058], ["O", 0.9653, 0.4831, 0.067], ["O", 0.9612, 0.6952, 0.0133], ["O", 0.6216, 0.7267, 0.9513], ["O", 0.9763, 0.1468, 0.2654], ["Si", 0.1557, 0.1125, 0.7934], ["Ga", 0.1888, 0.7507, 0.5858], ["O", 0.4248, 0.1779, 0.5818], ["O", 0.7302, 0.615, 0.5395], ["O", 0.4915, 0.9336, 0.9308], ["O", 0.4434, 0.8182, 0.7364], ["Si", 0.0348, 0.4206, 0.1571], ["Si", 0.1962, 0.9409, 0.9543], ["O", 0.6842, 0.5566, 0.3423], ["O", 0.4622, 0.5524, 0.4268], ["O", 0.8254, 0.221, 0.7729], ["O", 0.1565, 0.1627, 0.5284], ["O", 0.3518, 0.5631, 0.0702], ["O", 0.7407, 0.7456, 0.1977], ["O", 0.4319, 0.0388, 0.7798], ["Ga", 0.78, 0.013, 0.5841], ["Si", 0.4097, 0.9104, 0.8264], ["O", 0.6811, 0.7226, 0.7198], ["O", 0.8308, 0.8671, 0.5986], ["O", 0.6672, 0.0992, 0.6662], ["O", 0.5218, 0.9422, 0.5746], ["O", 0.1565, 0.0236, 0.6943], ["O", 0.4742, 0.5873, 0.8445], ["O", 0.7465, 0.2359, 0.1703], ["Si", 0.6592, 0.0145, 0.3445], ["Si", 0.5911, 0.5968, 0.9181], ["O", 0.3714, 0.9746, 0.2481], ["O", 0.6241, 0.3066, 0.7398], ["Si", 0.5523, 0.5091, 0.3338], ["O", 0.5632, 0.5192, 0.0218], ["Ga", 0.0428, 0.5911, 0.7307], ["O", 0.7339, 0.0228, 0.4489], ["O", 0.2441, 0.3535, 0.5326], ["O", 0.2408, 0.2221, 0.76], ["O", 0.6451, 0.1424, 0.8768], ["O", 0.3863, 0.767, 0.322], ["O", 0.3493, 0.5702, 0.6593], ["O", 0.684, 0.9875, 0.0257], ["O", 0.5635, 0.3732, 0.3303], ["O", 0.9141, 0.7906, 0.8246], ["Ga", 0.8315, 0.7621, 0.709], ["Si", 0.6886, 0.1971, 0.7661], ["Ga", 0.0059, 0.0026, 0.305], ["Si", 0.0112, 0.5738, 0.9757], ["O", 0.5169, 0.1254, 0.0831], ["O", 0.1674, 0.4621, 0.1519], ["O", 0.5104, 0.8404, 0.1493], ["Ga", 0.7677, 0.6799, 0.3209], ["Si", 0.8442, 0.5485, 0.5697], ["O", 0.8588, 0.8824, 0.0134], ["Ga", 0.5024, 0.0745, 0.6434], ["O", 0.248, 0.3884, 0.9621], ["O", 0.0937, 0.4737, 0.6524], ["Ga", 0.8278, 0.8675, 0.1763], ["O", 0.8092, 0.4465, 0.6461], ["O", 0.8442, 0.0168, 0.8457], ["O", 0.9749, 0.4284, 0.2755], ["Ga", 0.0729, 0.0223, 0.5699], ["Si", 0.2673, 0.0203, 0.1856], ["O", 0.2409, 0.9481, 0.0764], ["Ga", 0.2271, 0.5071, 0.5869], ["O", 0.5035, 0.5574, 0.2237], ["O", 0.4035, 0.3887, 0.7542], ["Si", 0.4634, 0.5014, 0.1122], ["O", 0.0878, 0.8567, 0.5428], ["O", 0.5374, 0.7232, 0.5611], ["O", 0.9183, 0.647, 0.6391], ["O", 0.5574, 0.919, 0.3445], ["Si", 0.4398, 0.519, 0.7345], ["O", 0.9204, 0.0699, 0.6469], ["O", 0.7395, 0.9945, 0.2306], ["O", 0.2227, 0.624, 0.4867], ["Ga", 0.1313, 0.2, 0.2267], ["O", 0.0721, 0.8817, 0.9489], ["Si", 0.1466, 0.2807, 0.4587], ["Ga", 0.5072, 0.0981, 0.9274], ["O", 0.3398, 0.7998, 0.546], ["O", 0.1594, 0.0388, 0.2685], ["O", 0.9709, 0.894, 0.2114], ["Si", 0.2335, 0.4995, 0.038], ["O", 0.8819, 0.1051, 0.0361], ["O", 0.6958, 0.5366, 0.8559], ["O", 0.8104, 0.3128, 0.384], ["O", 0.1449, 0.7087, 0.717], ["Si", 0.6278, 0.6504, 0.621]]}, "run_times": ["r²SCAN and HSE06 on the channel in our DFT code, 2 runs (3 to 12 atoms): 24 to 45 s each on 16 vCPUs (AMD EPYC, Intel Xeon).", "melt, quench and vibrations of the glass with PET-MAD, 6 runs (121 atoms): 2,472 to 2,570 s each on 4 vCPUs (AMD EPYC).", "r²SCAN relaxation of the glass in our DFT code, 6 runs (121 atoms): 271 to 536 s each on 16 vCPUs (AMD EPYC, Intel Xeon).", "levels of the glass in our DFT code, once with HSE06 and twice with dielectric-dependent PBE0, 6 runs (121 atoms): 306 to 722 s each on 16 vCPUs (AMD EPYC).", "melt and quench of the film with PET-MAD, 16 runs (155 atoms): 1,133 to 2,859 s each on 4 vCPUs (AMD EPYC, Intel Xeon).", "relaxation of the sheet on the film with PET-MAD and D3, 16 runs (191 atoms): 289 to 915 s each on 4 vCPUs (AMD EPYC, Intel Xeon).", "r²SCAN+rVV10 relaxation of the stack in our DFT code, 16 runs (191 atoms): 80 to 355 s each on 16 vCPUs (AMD EPYC, Intel Xeon)."]}